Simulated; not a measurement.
{"formula": "Sr6Bi2O11", "space_group": "P1", "property": "second-order optical susceptibility", "method": {"name": "r²SCAN perturbation theory to third order, for the electrons at low frequency with the ions held", "program": "The DFT code, with our own scripts for the figures over directions", "known_error": "In our tests on 17 crystals with gaps over 1.5 eV in r²SCAN, a main entry was typically 15% from the one measured with infrared light and at worst 3 times it, in NaNO₂, and small entries were far rougher."}, "notes": ["The response has local fields but no excitons, and keeps r²SCAN's own gap, which is about 2.1 eV on its k-mesh, though a mesh can miss the band edges.", "d is half of χ⁽²⁾, in Voigt's notation with x along a and y in the plane of a and b. Symmetry, and Kleinman's at low frequency, gives the entries that aren't listed, and all change sign in the inverted crystal.", "A powder's d is Kurtz and Perry's root mean square over orientations, which ignores phase matching. The largest d is a size, without its sign.", "Miller's ratio is the powder's d over the cube of the mean linear susceptibility.", "Where a cation has a lone pair, as Pb, Bi and Sn can, r²SCAN can greatly overstate the polar distortion, as it did in PbTiO₃ and Sn₂P₂S₆.", "The tests that give the known error had no compound of Bi.", "The values leave out spin–orbit coupling.", "The remaining notes are on the crystal's structure and ground state.", "The gap in r²SCAN is typically 20 to 30% too narrow, by our tests."], "values": {"powder_d_pm_per_V": 2.38, "largest_d_with_pump_and_harmonic_polarised_alike_pm_per_V": 5.0, "light_polarised_for_that_d": "at θ = 42° from z and φ = −129° from x", "d_pm_per_V": {"d23": -2.33, "d13": -1.79, "d14": 1.49, "d11": 1.47, "d12": -1.03, "d22": 0.55, "d33": 0.25, "d16": 0.17, "d32": 0.11, "d31": -0.01}, "refractive_indices_for_light_polarised": {"at θ = 89° from z and φ = 161° from x": 1.942, "at θ = 60° from z and φ = 71° from x": 1.957, "at θ = 30° from z and φ = −107° from x": 1.986}, "miller_ratio_pm_per_V": 0.103}, "structure": {"cell": {"a": 6.062, "b": 6.078, "c": 19.614, "alpha": 81.72, "beta": 82.38, "gamma": 60.26}, "sites": [["Sr", "1a", 0, 0, 0], ["Sr", "1a", 0.0226, 0.0851, 0.8166], ["Sr", "1a", 0.1755, 0.2592, 0.4023], ["Sr", "1a", 0.2254, 0.3612, 0.2188], ["Sr", "1a", 0.3082, 0.315, 0.0292], ["Sr", "1a", 0.3824, 0.4451, 0.6904], ["Sr", "1a", 0.4676, 0.5898, 0.5008], ["Sr", "1a", 0.5226, 0.6326, 0.3185], ["Sr", "1a", 0.6603, 0.7204, 0.9012], ["Sr", "1a", 0.6848, 0.801, 0.7186], ["Sr", "1a", 0.8238, 0.8909, 0.5278], ["Sr", "1a", 0.8713, 0.0465, 0.1902], ["Bi", "1a", 0.0212, 0.2485, 0.6094], ["Bi", "1a", 0.3383, 0.4038, 0.8598], ["Bi", "1a", 0.675, 0.6806, 0.1094], ["Bi", "1a", 0.8461, 0.9556, 0.3592], ["O", "1a", 0.0214, 0.6814, 0.1095], ["O", "1a", 0.0381, 0.526, 0.7933], ["O", "1a", 0.0817, 0.678, 0.9272], ["O", "1a", 0.0919, 0.0686, 0.295], ["O", "1a", 0.1524, 0.6894, 0.4186], ["O", "1a", 0.1639, 0.053, 0.5247], ["O", "1a", 0.1839, 0.4853, 0.5822], ["O", "1a", 0.2193, 0.1048, 0.6949], ["O", "1a", 0.231, 0.1444, 0.9131], ["O", "1a", 0.44, 0.6613, 0.8019], ["O", "1a", 0.4773, 0.8223, 0.0237], ["O", "1a", 0.5106, 0.0535, 0.1376], ["O", "1a", 0.5295, 0.212, 0.3041], ["O", "1a", 0.546, 0.5383, 0.1953], ["O", "1a", 0.5988, 0.1208, 0.7951], ["O", "1a", 0.6114, 0.8392, 0.4236], ["O", "1a", 0.6348, 0.2925, 0.9268], ["O", "1a", 0.6765, 0.5943, 0.6102], ["O", "1a", 0.7474, 0.2476, 0.4244], ["O", "1a", 0.7833, 0.0866, 0.635], ["O", "1a", 0.9076, 0.3078, 0.0813], ["O", "1a", 0.9231, 0.6827, 0.291]], "relaxed_in": "r²SCAN", "starting_structure": "a guess, made by putting other elements into another crystal's structure, and relaxing or resizing it with learned potentials"}, "ground_state": {"method": "r²SCAN", "program": "dft", "energy_above_hull_meV_per_atom": 0, "magnetic_order": "none"}, "run_times": {"this_property": ["r²SCAN DFPT Raman tensors and χ⁽²⁾ with their ground state (38 atoms, 32 k-points, further k-points of its own for the field's response): 8.0 min on 16 vCPUs (AMD EPYC)."]}}